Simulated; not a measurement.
{"formula": "GaAlS3", "space_group": "Pnma", "property": "electric field gradients and quadrupole couplings", "method": {"name": "r²SCAN", "program": "dft", "known_error": "In our tests on 74 crystals, 83 quadrupole couplings of various elements lay typically 10% from the measured ones, and within 25% four times in five, though small ones can be far off."}, "notes": ["The gradients are for atoms at rest. Vzz is the tensor's principal value of largest size. A coupling is the size of eQVzz/h, for the isotope's tabulated quadrupole moment Q (Stone, IAEA, INDC(NDS)-0833, 2021). A site's number counts its element's sites in the structure's order.", "The remaining notes are on the crystal's structure and ground state.", "The gap in r²SCAN is typically 20 to 30% too narrow, by our tests."], "caution": "Some of these results are doubtful; see the notes after them.", "structure": {"cell": {"a": 9.839, "b": 3.57, "c": 11.886}, "sites": [["Ga", "4c", 0.2359, 0.25, 0.2035], ["Al", "4c", 0.3972, 0.25, 0.8901], ["S", "4c", 0.2631, 0.25, 0.3938], ["S", "4c", 0.4056, 0.25, 0.6837], ["S", "4c", 0.427, 0.25, 0.0961]], "relaxed_in": "r²SCAN", "starting_structure": "a guess, made by putting other elements into another crystal's structure, and relaxing or resizing it with learned potentials"}, "values": {"sites": {"Ga": {"Vzz_1e21_V_per_m2": -0.83, "asymmetry": 0.85, "isotope": "69Ga", "quadrupole_coupling_size_MHz": 3.44, "highest_NQR_line_MHz": 1.92}, "Al": {"Vzz_1e21_V_per_m2": -0.62, "asymmetry": 0.55, "Vzz_axis": "along b", "isotope": "27Al", "quadrupole_coupling_size_MHz": 2.19, "highest_NQR_line_MHz": 0.623}, "S1": {"Vzz_1e21_V_per_m2": -5.36, "asymmetry": 0.92, "isotope": "33S", "quadrupole_coupling_size_MHz": 8.99, "highest_NQR_line_MHz": 5.1}, "S2": {"Vzz_1e21_V_per_m2": -6.34, "asymmetry": 0.63, "isotope": "33S", "quadrupole_coupling_size_MHz": 10.6, "highest_NQR_line_MHz": 5.66}, "S3": {"Vzz_1e21_V_per_m2": 7.55, "asymmetry": 0.05, "isotope": "33S", "quadrupole_coupling_size_MHz": 12.7, "highest_NQR_line_MHz": 6.33}}}, "ground_state": {"method": "r²SCAN", "program": "dft", "energy_above_hull_meV_per_atom": 0, "magnetic_order": "none"}, "notes_on_the_results": {"notes": ["By Löwdin's projections, Al's p orbital along the axis of Vzz holds 0.56 electrons, and the two across it 0.55 each on average. These counts move charge from anions to cations, so they compare only between sites with like neighbours, and to about 0.03 electron. In our tests an imbalance of under 0.2 electron followed the gradient poorly.", "Where the asymmetry is near 1, Vzz's sign and axis say little."]}, "run_times": {"this_property": ["r²SCAN single point with electric field gradients (20 atoms, 96 k-points): 24 s on 4 vCPUs (AMD EPYC).", "r²SCAN single point (20 atoms, 96 k-points): 29 s on 4 vCPUs (AMD EPYC).", "Together these used 3.5 vCPU-minutes."]}}